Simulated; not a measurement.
{"step": "Mo(NH)Cl4* + H* → Mo(NH)Cl3* + HCl*", "face": "β-Mo₂N(001)", "about": "Part of a network of reactions for the thermal atomic layer deposition of Mo2N on itself. The slab was cut from the crystal at rev-vdW-DF2's lattice (a = 4.244, c = 7.987 Å), and is 10.3 Å thick, with its lowest 67% of atoms held and Mo and N outermost. In rev-vdW-DF2 it had the lowest surface energy of 12 endings with the film's own formula, of 8 low-index faces that aren't polar, each in its smallest cell. In rev-vdW-DF2's tests of this slab with Cl, CO and an adatom, a finer k-mesh than the energies' moved an energy of adsorption by up to 0.03 eV (1.3%), a wider cell (where the site was the same) by 0.01 eV (0.4%), and more held layers by 0.01 eV (0.6%), where the percentages are of those energies' mean size. In rev-vdW-DF2 3.5% of the bulk crystal's phonon modes are imaginary, down to 125i cm⁻¹, so it may distort, though this slab didn't. By that functional's static energies this ending would take up more N wherever the film is stable, so a lone fragment here binds to a face that would probably be partly covered. Vibrations are taken on a rigid slab, so by the reduced mass the stretch of a bond to one of its N, other than H's, can be a quarter or more too low. The film is taken to be this form of the crystal, though it may grow in another, or be amorphous.", "method": "Plane-wave PAW DFT in our DFT code. rev-vdW-DF2 made the structures and vibrations, from starts that learned potentials proposed, and r²SCAN+rVV10, optB88-vdW and RPBE are single points on those structures. optB88-vdW is close kin to rev-vdW-DF2, so their agreement shows little, and RPBE has no dispersion, so it binds large fragments too weakly. A star marks what is adsorbed. Each fragment is alone in its cell on a clean face, where a film that grows is crowded and rough. Energies are electronic, with no zero-point energy unless they say so. The slab is Mo72N36, with its lowest 72 atoms held, in a cell of 1.08 nm² by 27.5 Å, with a dipole correction. Its k-mesh is 2×2 shifted for structures and 3×3 shifted for energies, which are extrapolated from a Gaussian smearing of 0.2 eV. Each energy had a search for lower electronic states. rev-vdW-DF2's also tested for a magnet, and the other methods have spin only where it found one. Wavenumbers are with the slab held still, so by the reduced mass the stretch of a bond to one of its atoms is too low, by up to about half where that atom is much the lighter. Reactants and products are each at their lowest found, and apart, from runs that aren't among those timed here. Atoms count as bonded within 1.22 times the sum of their covalent radii plus 0.1 Å, and hollows of different stacking aren't told apart.", "search": "The learned potential PET-MAD began 36 scans and 80 guesses with the bonds half made, and refined the lowest. Another learned potential climbed from 32 copies of the lowest tops. DFT tried 1 of the lowest paths, and a lower one may exist. Moves between sites and conformers are taken to be faster than the step. One calculator jumped between all these structures, which is the likely cause of any warning on its trajectory's energy.", "known_errors": ["Against 15 barriers of small molecules on Ru, Rh, Ir and NiAl, derived from measurements (three are those of functionals that match molecular beams, one of them RPBE), the mean absolute error was 0.41 eV (46% of the mean size) in rev-vdW-DF2, 0.50 (55%) in r²SCAN+rVV10, 0.35 (39%) in optB88-vdW and 0.16 (18%) in RPBE. On average rev-vdW-DF2 put the 7 from the gas 0.56 eV (77%) too low, the 5 splittings on the surface 0.29 eV (31%) too low and the 3 recombinations 0.28 eV (22%) too high. In rev-vdW-DF2, 29 differences between them of over 0.2 eV (0.87 on average) were 58% off, and 86% had the right sign. So rev-vdW-DF2 missed our pass mark (0.2 eV and 25%, with differences under 50% off and 85% right in sign). RPBE met it. Trends between faces are barely tested. No measured case had a halogen, a precursor or a large ligand, or was on Mo or a silicide.", "In all 26 whole reactions that were checked against tabulated enthalpies (of metal halides, carbonyls and RuO₄), all four methods put the way from the gaseous precursor to the film too far uphill, by a mean 1.6 to 1.9 eV a molecule (47% to 57% of the mean size). Their spread doesn't show this error, and how it's shared among the steps is unknown.", "A random 162 steps were searched again on PET-MAD alone, about three times as hard and from another seed. In rev-vdW-DF2 its top was over 0.1 eV lower (about 14% of a typical barrier) in 24, and that much higher in 11. Only 10 of the lower ones were converged saddles that lead to the products, and those were at most 0.5 eV lower.", "As a test of the program alone, VASP made r²SCAN+rVV10 single points on the same structures for 1099 steps of smaller fragments without spin. Its barriers differed from our DFT code's by a mean 0.004 eV (0.6% of their mean size), and by at most 0.03."], "outcome": "On the lowest proposed path DFT couldn't converge this step's saddle, so the barrier is only an estimate, which may be too high or too low. The top is no stationary point: DFT relaxed it with its reacting coordinates held where PET-MAD's path was highest, and with springs on any other bond within the adsorbate that was about to part. Its distances from the slab were held too, as a first relaxation slid away from that point or was otherwise unsound. ", "reaction_energy_eV": {"rev-vdW-DF2": 1.27, "r²SCAN+rVV10": 1.34, "optB88-vdW": 1.23, "RPBE": 1.26, "range": "0.11 eV, 9% of their mean size (0.11 eV without RPBE)", "signs": "agree"}, "in_rev-vdW-DF2": {"apart": {"Mo(NH)Cl4*": "Mo to 4 Mo; Cl to 1 Mo (×3); N to 1 Mo", "H*": "H to 4 Mo", "Mo(NH)Cl3*": "Mo to 4 Mo; Cl to 1 Mo (×3); N to 1 Mo", "HCl*": "Cl to 1 Mo"}, "at_the_top": {"bonds_to_the_slab_Å": {"Mo1–Mo(s)": [2.62, 2.69, 3.11, 3.29], "Cl2–Mo(s)": [2.7], "Cl4–Mo(s)": [2.48], "Cl5–Mo(s)": [2.47], "N6–Mo(s)": [2.01]}, "own_bonds_Å": {"Mo1–Cl3": 2.38, "Mo1–Cl4": 2.51, "Mo1–Cl5": 2.55, "Mo1–N6": 1.88, "N6–H7": 1.02, "Cl2–H8": 1.28}, "bader_charge_e": -1.19, "bader_charges_e": {"Mo1": 1.21, "Cl2": -0.29, "Cl3": -0.56, "Cl4": -0.59, "Cl5": -0.55, "N6": -1.11, "H7": 0.39, "H8": 0.31}, "work_function_eV": {"clean": 4.15, "with_it": 5.1}, "d_band_centre_of_the_bonded_atoms_when_clean_eV": -0.29, "largest_move_of_a_slab_atom_Å": 0.26, "wavenumbers_cm-1": "430i 137i 25 41 75 94 108 122 135 143 159 169 187 217 237 256 267 329 503 576 717 792 2887 3373", "structure_Å": "Mo1 0.00 0.00 1.73; Cl2 -1.10 4.22 2.17; Cl3 0.43 0.04 4.07; Cl4 -1.13 -2.19 2.18; Cl5 -2.31 1.02 2.11; N6 1.39 1.26 1.67; H7 2.02 1.62 2.40; H8 -2.08 4.98 2.47; Mo(s) 1.42 0.86 -0.30; Mo(s) -1.55 -2.12 -0.26; Mo(s) 1.31 -2.11 -0.14; Mo(s) -1.61 0.85 -0.25; Mo(s) -1.58 3.89 -0.46"}}, "doubts": ["Some of these results are doubtful; see the notes after them."], "notes_on_the_results": {"doubts": ["Mo(NH)Cl3* had the program's warning on its electronic state: density in vacuum."]}, "run_times": ["a search for a fragment's poses with the learned potential PET-MAD (115 atoms): 762 s on 16 vCPUs (AMD EPYC).", "a search for a step's saddles with the learned potential PET-MAD (116 atoms): 3,753 s on 16 vCPUs (Intel Xeon).", "rev-vdW-DF2 search for a saddle and its ends in our DFT code, with the learned potential PET-MAD choosing the steps (116 atoms): 6,462 s on 16 vCPUs (AMD EPYC).", "rev-vdW-DF2 relaxation of a slab in our DFT code (108 atoms): 56 s on 16 vCPUs (AMD EPYC).", "rev-vdW-DF2 single point on a slab in our DFT code, with a search for lower electronic states, 3 runs (108 to 116 atoms): 31 to 1,487 s each on 16 vCPUs (AMD EPYC, Intel Xeon).", "r²SCAN+rVV10 single point on a slab in our DFT code, with a search for lower electronic states, 2 runs (108 to 116 atoms): 227 to 271 s each on 16 vCPUs (AMD EPYC, Intel Xeon).", "optB88-vdW single point on a slab in our DFT code, with a search for lower electronic states, 2 runs (108 to 116 atoms): 95 to 112 s each on 16 vCPUs (Intel Xeon).", "RPBE single point on a slab in our DFT code, with a search for lower electronic states, 2 runs (108 to 116 atoms): 113 to 122 s each on 16 vCPUs (Intel Xeon).", "searches for saddles and their ends with a learned potential, and not DFT (116 atoms): 57 s on one shared H100.", "rev-vdW-DF2 relaxation of a held top in our DFT code, with the learned potential PET-MAD choosing the steps (116 atoms): 511 s on 16 vCPUs (Intel Xeon).", "rev-vdW-DF2 force constants of an adsorbate by finite differences in our DFT code, 2 runs (116 atoms): 459 to 1,594 s each on 16 vCPUs (AMD EPYC, Intel Xeon)."]}